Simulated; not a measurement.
{"formula": "RuIrGaAl", "space_group": "Pmmm", "property": "Mössbauer parameters", "of": {"nucleus": "193Ir"}, "method": {"name": "r²SCAN", "program": "dft", "known_error": "These runs use's own PAW data, which differ from the ground state's."}, "notes": ["Spin–orbit coupling is left out, which can move the gradients at and beside Ir. In our tests it moved some heavy elements' by next to nothing, and Bi's in Bi₂Se₃ by over half."], "structure": {"cell": {"a": 3.002, "b": 4.218, "c": 4.244}, "sites": [["Ru", "1a", 0, 0, 0], ["Ir", "1g", 0, 0.5, 0.5], ["Ga", "1f", 0.5, 0.5, 0], ["Al", "1d", 0.5, 0, 0.5]], "relaxed_in": "r²SCAN", "starting_structure": "a calculated one from the Alexandria database"}, "values": {"sites": {"Ir": {"isomer_shift_mm_per_s": -0.64, "quadrupole_splitting_mm_per_s": 1.84, "Vzz_1e21_V_per_m2": 11.8, "asymmetry": 0.3, "Vzz_axis": "along a"}}}, "ground_state": {"method": "r²SCAN", "program": "dft", "energy_above_hull_meV_per_atom": 24, "magnetic_order": "none"}, "notes_on_the_results": {"notes": ["The parameters are for atoms at rest. Velocities are for the γ ray of 73 keV. The splitting has the sign of eQVzz, for the ground level's tabulated quadrupole moment Q of +751 mb (Stone, IAEA, INDC(NDS)-0833, 2021).", "By Löwdin's projections in the DFT code, Ir's d orbitals hold 8.16 electrons, and dxy + dx²−y² − (dxz + dyz)/2 − dz² is +0.05, with z along the axis of Vzz. These counts move charge from anions to cations, so they compare only between sites with like neighbours, and to about 0.03 electron. A positive imbalance makes Vzz more positive, but uneven p orbitals, which aren't counted, often outweigh it.", "The isomer shift is against Ir metal, from the density at the nucleus by a straight line that is fitted to the measured shifts of 7 sites. So few sites make the known error itself unsure, and five of them are complex ions, which we calculated in salts of our own choice."]}, "run_times": {"this_property": ["r²SCAN single point with electric field gradients (4 atoms, 18,468 k-points): 3.1 min on 4 vCPUs (Intel Xeon).", "r²SCAN single point with electric field gradients on a coarser k-mesh as a check (4 atoms, 7,056 k-points): 29 s on 4 vCPUs (Intel Xeon).", "r²SCAN single point (4 atoms, 3,872 k-points): 34 s on 4 vCPUs (Intel Xeon).", "Together these used 17 vCPU-minutes."]}}